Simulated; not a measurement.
{"formula": "Ba2YbSbO6", "space_group": "Fm-3m", "property": "band gap and magnetic moments under pressure", "method": {"name": "r²SCAN, from cells of slightly less and more volume with the shape and atoms relaxed, at 0 K", "program": "dft", "known_error": "In our tests of r²SCAN on nine mostly stiff crystals without moments, the gap's dE/d ln V was on average 1.0 eV from the measured one and its dE/dP 7 meV per GPa, though a soft crystal's error per GPa can be many times that, and those tests say nothing of a magnet's slopes."}, "notes": ["The slopes leave out spin–orbit coupling, which can change them.", "The remaining notes are on the crystal's structure and ground state.", "r²SCAN binds trivalent Yb too weakly, by about 0.6 eV for each Yb atom beyond its usual error, and divalent YbCl₂ by 0.4, in our tests against measurement. It also puts Yb's filled 4f levels too high, which narrows the gap of a compound of divalent Yb or closes it.", "Beside the open 4f shell of trivalent Ce, Eu or Yb, the gap in r²SCAN usually opens at the 4f levels, and was 4 to 8 times too narrow in our tests on five oxides.", "With spin–orbit coupling a gap in r²SCAN is usually too narrow, so it needn't be nearer the real one than the gap without.", "r²SCAN can choose the wrong magnetic order, or give one to a crystal that really has none."], "caution": "The crystal's structure or ground state is in some doubt; see the notes after the results.", "values": {"gap_slope_with_pressure_meV_per_GPa": null, "gap_slope_with_log_volume_eV": null, "least_direct_gap_slope_with_log_volume_eV": null, "log_moment_slope_with_log_volume": null, "hydrostatic_bulk_modulus_GPa": null}, "structure": {"cell": {"a": 8.38}, "sites": [["Ba", "8c", 0.25, 0.25, 0.25], ["Yb", "4a", 0, 0, 0], ["Sb", "4b", 0.5, 0.5, 0.5], ["O", "24e", 0.2622, 0, 0]], "relaxed_in": "r²SCAN", "starting_structure": "a measured one from the Crystallography Open Database"}, "ground_state": {"method": "r²SCAN", "program": "dft", "energy_above_hull_meV_per_atom": 0, "band_gap_eV": 0.78, "band_gap_with_spin_orbit_eV": 0.63, "magnetic_order": "ferromagnetic", "kind_of_order_is_decided_in_this_method": false}, "notes_on_the_results": {"notes": ["Under pressure the energy jumps in a strained cell, as it does where the electrons end in another state, so no slope is given.", "The remaining notes are on the crystal's structure and ground state.", "The magnetic order is undecided, since the lowest states are too close to rank with confidence."]}, "run_times": {"this_property": ["r²SCAN relaxation in a fixed cell, 5 runs (10 atoms, 7×7×7 k-mesh, spin-polarised): from 23 s (1 step) to 2.1 min (5 steps) on 16 vCPUs (AMD EPYC), summing to 6.4 min."]}}